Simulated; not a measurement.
{"formula": "Pd2Sb", "space_group": "Cmc2_1", "property": "relaxed structure and formation energy", "method": {"name": "r²SCAN", "program": "our DFT code", "known_error": "On compounds other than oxides and halides in our tests, it missed measured formation enthalpies by 0.06 eV per atom and volumes by 1.6% on average."}, "notes": ["A learned potential took the relaxation's first steps, and DFT finished it. No distortion of lower symmetry was looked for, except any that an order of spins or orbitals brings, so the crystal may be unstable against one.", "The values with spin–orbit coupling rest on a further run, with no atom moved. All the others leave it out.", "The hull is built from a list of measured and predicted phases of these elements, in the same method. Most of those were relaxed by a learned potential and then loosely by DFT, which in a few left the potential's cell as it was.", "In our tests the cohesive energies of 22 transition metals missed by 0.4 eV per atom on average, and a compound carries its elements' errors in proportion.", "The states at the Fermi level are averaged over about 0.1 eV.", "A label such as Pd1 counts that element's sites, in the structure's order."], "values": {"formation_energy_eV_per_atom": -0.447, "energy_above_hull_meV_per_atom": 0, "cohesive_energy_eV_per_atom": 4.03, "band_gap_eV": 0.0, "states_at_fermi_level_per_eV_per_atom": 0.24, "unenhanced_sommerfeld_coefficient_mJ_per_K2_per_mol_of_atoms": 0.56, "density_g_per_cm3": 10.53, "volume_Å3_per_atom": 17.59, "magnetic_order": "none", "formation_energy_with_spin_orbit_eV_per_atom": -0.437, "band_gap_with_spin_orbit_eV": 0.0, "states_at_fermi_level_with_spin_orbit_per_eV_per_atom": 0.24, "dimensions_of_bonding": 3, "is_polar": true, "nearest_neighbours_Å": {"Pd–Sb": 2.63}, "neighbours": {"Pd1": "4 Sb at 2.76 Å and 6 Pd (2 at 2.91, 2 at 2.96 and 2 at 3.05 Å)", "Pd2": "5 Sb (1 at 2.69, 2 at 2.77 and 2 at 2.85 Å) and 5 Pd (1 at 2.92, 2 at 2.97 and 2 at 3.04 Å)", "Pd3": "4 Sb (2 at 2.64, 1 at 2.66 and 1 at 2.70 Å) and 6 Pd at 2.91 to 2.98 Å", "Pd4": "4 Sb (1 at 2.63, 1 at 2.68 and 2 at 2.79 Å) and 7 Pd at 2.96 to 3.05 Å", "Sb1": "8 Pd at 2.64 to 2.85 Å", "Sb2": "9 Pd at 2.63 to 2.77 Å"}, "shortest_distances_of_other_pairs_Å": {"Sb–Sb": 3.46}, "lowest_mixture_of_other_formulas": [{"formula": "Pd8Sb3", "space_group": "R-3c", "share_of_atoms": 0.733, "formation_energy_eV_per_atom": -0.45, "structure_is_from": "the Materials Project"}, {"formula": "PdSb", "space_group": "P6_3/mmc", "share_of_atoms": 0.267, "formation_energy_eV_per_atom": -0.429, "structure_is_from": "the Materials Project"}], "energy_above_that_mixture_meV_per_atom": -2}, "measured": ["Measured: density 10.694 g/cm³ (naldrettite, calculated from X-ray cell)."], "structure": {"cell": {"a": 3.459, "b": 17.542, "c": 6.958}, "sites": [["Pd", "4a", 0, 0.0384, 0], ["Pd", "4a", 0, 0.1751, 0.3968], ["Pd", "4a", 0, 0.3298, 0.5506], ["Pd", "4a", 0, 0.4135, 0.1771], ["Sb", "4a", 0, 0.2048, 0.7767], ["Sb", "4a", 0, 0.4426, 0.806]], "relaxed_in": "r²SCAN", "before_relaxation": {"source": "a calculated one from the Materials Project", "space_group": "Cmc2_1", "cell": {"a": 3.455, "b": 17.556, "c": 6.966}, "sites": [["Pd", "4a", 0, 0.0383, 0], ["Pd", "4a", 0, 0.1752, 0.3976], ["Pd", "4a", 0, 0.3297, 0.5513], ["Pd", "4a", 0, 0.4137, 0.1769], ["Sb", "4a", 0, 0.2047, 0.7775], ["Sb", "4a", 0, 0.4426, 0.8058]]}}, "notes_on_the_results": {"notes": ["The formation energy is relative to fcc Pd (ferromagnetic in r²SCAN, unlike the real metal; the moments lower it by about 10 meV per atom) and rhombohedral Sb.", "An estimate puts this formula's other structure higher. It rests on a stored DFT result in ABINIT's r²SCAN, shifted by a fit to the scale of our DFT code's r²SCAN. Only the shift depends on a structure that a learned potential relaxed. The nearest is in space group P-62m, and is estimated to lie about 50 meV per atom higher.", "The relaxed crystal is itself among the listed phases, one from the Materials Project, and the Materials Project or the COD lists a sample in its space group.", "No lower state came from starting with parallel spins.", "Its electrons could fill whole bands, but these overlap the next by at least 0.75 eV."]}, "run_times": {"relaxation_and_ground_state": ["Our DFT code, r²SCAN single point, 5 runs (12 atoms): from 27 s (144 k-points, light settings) to 1.8 min (144 k-points, spin-polarised, light settings) on 4 vCPUs (AMD EPYC), summing to 4.6 min.", "Our DFT code, r²SCAN relaxation (12 atoms, 240 k-points, 8 steps): 67 s on 16 vCPUs (AMD EPYC).", "Our DFT code, r²SCAN single point with band energies (12 atoms, 240 k-points, bands at 186 k-points): 62 s on 16 vCPUs (AMD EPYC).", "Our DFT code, r²SCAN single point with density of states (12 atoms, 135 k-points, 1,080-point k-mesh for the density of states): 45 s on 16 vCPUs (AMD EPYC).", "Our DFT code, r²SCAN+SOC single point with density of states (12 atoms, 135 k-points, 1,080-point k-mesh for the density of states): 8.5 min on 16 vCPUs (AMD EPYC).", "Together these used 3.3 vCPU-hours."]}}